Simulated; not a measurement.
{"subject": "Diffusion of Zn along the coincidence interface of Ir(111) with N-terminated TiN(111)", "series": ["Solutes and the host's own atoms diffusing along the coincidence interface of Ir(111) with N-terminated TiN(111), in which the moving element changes", "Diffusion of Zn along interfaces of Ir (fcc), in which the liner or cap changes"], "method": "Plane-wave PAW r²SCAN, at a cutoff of 570 eV, with no spin–orbit coupling, zero-point energy, tunnelling or entropy. The periodic cell has 184 sites and one defect, 10.9 Å from its images. Its size is fixed, as are the atoms at its second interface, 12.8 Å away through the Ir and 9.0 Å on the other side. The perfect crystal's cell has 108 sites, and meshes that are about as dense. A learned potential proposed the defect's forms and the hops between them, some of several atoms at once, from 4.5 Å into the Ir, where heights are negative, to 1.0 Å beyond the interface. The guest wasn't tried on the sites of the TiN or inside that, where it may lie lower. An optimiser of ours then relaxed on r²SCAN's forces the forms that might be lowest, and the forms and saddles of the lowest routes, aiming at 0.03 eV/Å, on 4 k-points and with a Gaussian smearing of 0.25 eV. Those runs had no spin. It passed by those of the host's hops that the potential, corrected by the case's DFT results, put about 0.3 eV or more under their route's top. Hops in which atoms pass from site to site in a ring round the cell were left out. Each relaxed hop was traced from end to end, in steps that move no atom by more than about 1 Å, so a short one may have no points but its ends and its top. No frequencies were calculated. Each energy is a single point on 25 k-points, with a search for lower electronic states, extrapolated from a smearing of 0.15 eV. There the program solves a few k-points and interpolates to the rest, and the search's trials take a coarser mesh. The other methods are such single points on r²SCAN's deciding structures, on 25 k-points, scaled to their own volume of Ir: PBEsol (480 eV, lengths × 0.9959) and RPBE (480 eV, lengths × 1.011). Lengths, charges and moments are r²SCAN's. A route is a chain of hops that carries Zn on without end, at least partly along the named direction, and its migration barrier is its highest point over that defect's lowest form. A guest and its vacancy or extra atom travel together, within about half the cell's width, so routes on which they part are left out. Each activation energy counts from the lowest state in its own cell, so where the interface binds the mover it can have a higher one than the crystal and still carry more. An activation energy adds the cost of forming that defect from the lowest state of Zn in the same cell, with the host's atoms taken from or given to the perfect crystal.", "known_errors": "In random cases without a gap, a second search, twice as hard and on another potential, changed the easiest direction's value by 0.03 eV on average (2% of the mean value), and by over 0.1 eV in 4 of 32, and the other direction's by 0.02 eV on average (1% of the mean value), and by over 0.1 eV in 3 of 32. In tests, mostly of metals' grain boundaries, a new search in a cell of about twice the area changed the easiest direction's value by 0.15 eV on average (8% of the mean value), and by over 0.1 eV in 7 of 12, and the other direction's by 0.13 eV on average (6% of the mean value), and by over 0.1 eV in 3 of 11. One ordered boundary or interface at 0 K isn't a real one, which is more disordered and has many routes.", "lab_check": "This sort missed its lab check, of activation energies along wires' interfaces. Differences between liners or caps were off by 0.39 eV, or 128% of their measured size. Real liners and caps are often amorphous, and ours are crystals.", "clean_interface": {"method": "r²SCAN", "surface_cells_of_wire_and_partner": [16, 13], "angle_between_their_shortest_lattice_vectors_deg": 13.9, "wire_strain_percent": 0, "partner_principal_strains_percent": [0.8, 0.8], "wire_thickness_A": 12.8, "partner_thickness_A": 8.9, "wire_atoms_in_a_full_layer": 16, "wire_atoms_added_at_the_interface": -3, "wires_outer_layers": [{"atoms": 13, "spacing_from_the_partners_first_layer_A": 1.87}], "pairs_across_the_interface": {"Ir-N": {"shortest_A": 1.98, "within_2.54_A": {"pairs_per_nm2": 12.7, "mean_A": 2.0}}, "Ir-Ti": {"shortest_A": 2.95, "within_3.61_A": {"pairs_per_nm2": 29.3, "mean_A": 3.27}}}, "work_of_separation_J_m2": 2.52, "parted_face": "The faces keep the interface's own arrangement or number of atoms, so they aren't both perfect.", "work_of_adhesion_against_a_perfect_face_J_m2": 1.86, "work_of_parting_one_layer_within_the_wire_J_m2": 4.74, "found_by": "learned potentials' searches over translations and the number of the wire's atoms, with the lowest forms relaxed in r²SCAN. The orientation and termination were chosen, and the interface was kept sharp."}, "in_the_perfect_crystal": [{"defect": "Zn on a site", "searched": {"PET-MAD": {"starts": 5, "forms": 1}, "r²SCAN": {"forms": 1}}, "forms": [{"form": "A", "Zn": {"neighbours_A": {"Ir": [2.72, 2.72, 2.72, 2.72, 2.72, 2.72, 2.72, 2.72, 2.72, 2.72, 2.72, 2.72]}, "next_atom_beyond_those_A": 3.83, "Voronoi_volume_A3": 14.3, "from_the_nearest_Ir_site_A": 0.0, "Bader_charge_e": 0.7}, "over_the_lowest_form_eV": {"r²SCAN": 0.0}}], "lowest_form_over_the_lowest_state_of_Zn_here_eV": {"r²SCAN": 0.0, "PBEsol": 0.0, "RPBE": 0.0}}, {"defect": "Zn in place of Ir, with one Ir vacancy", "searched": {"PET-MAD": {"starts": 20, "forms": 5, "paths": 12}, "r²SCAN": {"forms": 4, "paths": 2, "further_tops_looked_at": 1}}, "forms": [{"form": "A", "Zn": {"neighbours_A": {"Ir": [2.71, 2.71, 2.71, 2.71, 2.72, 2.72, 2.73, 2.74, 2.74, 2.74, 2.75, 2.78]}, "next_atom_beyond_those_A": 3.8, "Voronoi_volume_A3": 14.4, "from_the_nearest_Ir_site_A": 0.03, "Bader_charge_e": 0.71}, "emptiest_Ir_site_before_it_was_emptied": {"neighbours_A": {"Ir": [2.72, 2.72, 2.72, 2.72, 2.72, 2.72, 2.72, 2.72, 2.72, 2.72, 2.72, 2.72]}, "next_atom_beyond_those_A": 3.84, "Voronoi_volume_A3": 14.2}, "nearest_atom_to_that_site_now_A": 2.65, "Zn_to_that_A": 5.4, "over_the_lowest_form_eV": {"r²SCAN": 0.0}}, {"form": "B", "Zn": {"neighbours_A": {"Ir": [2.66, 2.66, 2.66, 2.66, 2.71, 2.71, 2.79, 2.79, 2.79, 2.79, 2.85]}, "next_atom_beyond_those_A": 3.7, "Voronoi_volume_A3": 15.7, "from_the_nearest_Ir_site_A": 0.14, "Bader_charge_e": 0.67}, "emptiest_Ir_site_before_it_was_emptied": {"neighbours_A": {"Ir": [2.72, 2.72, 2.72, 2.72, 2.72, 2.72, 2.72, 2.72, 2.72, 2.72, 2.72, 2.72]}, "next_atom_beyond_those_A": 3.84, "Voronoi_volume_A3": 14.2}, "nearest_atom_to_that_site_now_A": 2.58, "Zn_to_that_A": 2.58, "over_the_lowest_form_eV": {"r²SCAN": 0.04}}, {"form": "C", "Zn": {"neighbours_A": {"Ir": [2.71, 2.71, 2.72, 2.72, 2.72, 2.72, 2.73, 2.73, 2.73, 2.73, 2.74, 2.74]}, "next_atom_beyond_those_A": 3.83, "Voronoi_volume_A3": 14.3, "from_the_nearest_Ir_site_A": 0.01, "Bader_charge_e": 0.69}, "emptiest_Ir_site_before_it_was_emptied": {"neighbours_A": {"Ir": [2.72, 2.72, 2.72, 2.72, 2.72, 2.72, 2.72, 2.72, 2.72, 2.72, 2.72, 2.72]}, "next_atom_beyond_those_A": 3.84, "Voronoi_volume_A3": 14.2}, "nearest_atom_to_that_site_now_A": 2.67, "Zn_to_that_A": 4.71, "over_the_lowest_form_eV": {"r²SCAN": 0.06}}], "lowest_form_over_the_lowest_state_of_Zn_here_eV": {"r²SCAN": 1.63, "PBEsol": 1.88, "RPBE": 1.54}, "main_hops": [{"hop": 1, "between_forms": ["B", "B"], "atoms_that_move_A": [["Zn", 2.44]], "Zn_at_the_top": {"neighbours_A": {"Ir": [2.44, 2.44, 2.44, 2.44]}, "next_atom_beyond_those_A": 2.99, "Voronoi_volume_A3": 17.7, "Bader_charge_e": 0.65}, "top_over_its_two_ends_eV": {"r²SCAN": [0.55, 0.55]}, "top_over_the_lowest_form_eV": {"r²SCAN": 0.59}}, {"hop": 2, "between_forms": ["B", "B"], "atoms_that_move_A": [["Ir", 2.71]], "Ir_at_the_top": {"neighbours_A": {"Ir": [2.46, 2.5, 2.52, 2.84, 2.84, 3.0, 3.01], "Zn": [2.46]}, "next_atom_beyond_those_A": 3.54, "Voronoi_volume_A3": 17.8, "Bader_charge_e": -0.02}, "top_over_its_two_ends_eV": {"r²SCAN": [2.43, 2.43]}, "top_over_the_lowest_form_eV": {"r²SCAN": 2.48}}], "lowest_route_in_any_direction": {"hops_in_a_repeat": 4, "repeat_A": 2.72, "highest_hop": 2, "migration_barrier_eV": {"r²SCAN": 2.48, "PBEsol": 2.56, "RPBE": 2.33}}}, {"defect": "Zn as an interstitial, or on a site beside an interstitial Ir atom", "not_calculated": "The learned potential put this defect's forms, and any routes that it found, over 1 eV above another's."}], "at_the_interface": [{"defect": "Zn on a site", "searched": {"PET-MAD": {"starts": 45, "forms": 29}, "r²SCAN": {"forms": 3}}, "forms": [{"form": "A", "Zn": {"height_A": -0.9, "neighbours_A": {"N": [1.97]}, "next_atom_beyond_those_A": 2.55, "Voronoi_volume_A3": 16.1, "from_the_nearest_Ir_site_A": 0.3, "Bader_charge_e": 0.82}, "over_the_lowest_form_eV": {"r²SCAN": 0.0}}, {"form": "B", "Zn": {"height_A": -0.89, "neighbours_A": {"N": [1.99]}, "next_atom_beyond_those_A": 2.5, "Voronoi_volume_A3": 17.6, "from_the_nearest_Ir_site_A": 0.25, "Bader_charge_e": 0.8}, "over_the_lowest_form_eV": {"r²SCAN": 0.05}}, {"form": "C", "Zn": {"height_A": -0.92, "neighbours_A": {"N": [1.99]}, "next_atom_beyond_those_A": 2.56, "Voronoi_volume_A3": 16.3, "from_the_nearest_Ir_site_A": 0.09, "Bader_charge_e": 0.83}, "over_the_lowest_form_eV": {"r²SCAN": 0.07}}], "lowest_form_over_the_lowest_state_of_Zn_here_eV": {"r²SCAN": 0.04, "RPBE": 0.0}}, {"defect": "Zn in place of Ir, with one Ir vacancy", "searched": {"PET-MAD": {"starts": 292, "forms": 319, "paths": 540}, "r²SCAN": {"forms": 39, "paths": 25, "further_tops_looked_at": 4}}, "forms": [{"form": "A", "Zn": {"height_A": -2.91, "neighbours_A": {"Ir": [2.67, 2.67, 2.68, 2.74, 2.74, 2.74, 2.86, 2.87, 2.87]}, "next_atom_beyond_those_A": 3.73, "Voronoi_volume_A3": 19.9, "from_the_nearest_Ir_site_A": 0.21, "Bader_charge_e": 0.66}, "emptiest_Ir_site_before_it_was_emptied": {"height_A": -0.94, "neighbours_A": {"N": [2.04]}, "next_atom_beyond_those_A": 2.52, "Voronoi_volume_A3": 15.8}, "nearest_atom_to_that_site_now_A": 2.21, "Zn_to_that_A": 2.32, "over_the_lowest_form_eV": {"r²SCAN": 0.0}}, {"form": "B", "Zn": {"height_A": -0.92, "neighbours_A": {"N": [1.98]}, "next_atom_beyond_those_A": 2.58, "Voronoi_volume_A3": 16.6, "from_the_nearest_Ir_site_A": 0.04, "Bader_charge_e": 0.83}, "emptiest_Ir_site_before_it_was_emptied": {"height_A": -0.94, "neighbours_A": {"N": [2.04]}, "next_atom_beyond_those_A": 2.52, "Voronoi_volume_A3": 15.8}, "nearest_atom_to_that_site_now_A": 2.22, "Zn_to_that_A": 2.72, "over_the_lowest_form_eV": {"r²SCAN": 0.05}}, {"form": "C", "Zn": {"height_A": -0.9, "neighbours_A": {"N": [1.99]}, "next_atom_beyond_those_A": 2.57, "Voronoi_volume_A3": 15.9, "from_the_nearest_Ir_site_A": 0.15, "Bader_charge_e": 0.81}, "emptiest_Ir_site_before_it_was_emptied": {"height_A": -0.94, "neighbours_A": {"N": [2.04]}, "next_atom_beyond_those_A": 2.52, "Voronoi_volume_A3": 15.8}, "nearest_atom_to_that_site_now_A": 2.2, "Zn_to_that_A": 3.49, "over_the_lowest_form_eV": {"r²SCAN": 0.07}}, {"form": "D", "Zn": {"height_A": -0.98, "neighbours_A": {"N": [1.92]}, "next_atom_beyond_those_A": 2.59, "Voronoi_volume_A3": 18.5, "from_the_nearest_Ir_site_A": 1.05, "Bader_charge_e": 0.83}, "emptiest_Ir_site_before_it_was_emptied": {"height_A": -0.93, "neighbours_A": {"N": [2.02]}, "next_atom_beyond_those_A": 2.6, "Voronoi_volume_A3": 14.0}, "nearest_atom_to_that_site_now_A": 1.92, "Zn_to_that_A": 1.92, "over_the_lowest_form_eV": {"r²SCAN": 0.29}}, {"form": "E", "Zn": {"height_A": -0.92, "neighbours_A": {"N": [1.97]}, "next_atom_beyond_those_A": 2.56, "Voronoi_volume_A3": 17.2, "from_the_nearest_Ir_site_A": 0.12, "Bader_charge_e": 0.83}, "emptiest_Ir_site_before_it_was_emptied": {"height_A": -0.94, "neighbours_A": {"N": [1.99]}, "next_atom_beyond_those_A": 2.66, "Voronoi_volume_A3": 13.6}, "nearest_atom_to_that_site_now_A": 2.01, "Zn_to_that_A": 2.57, "over_the_lowest_form_eV": {"r²SCAN": 0.6}}, {"form": "F", "Zn": {"height_A": -0.91, "neighbours_A": {"N": [1.99]}, "next_atom_beyond_those_A": 2.59, "Voronoi_volume_A3": 16.8, "from_the_nearest_Ir_site_A": 0.05, "Bader_charge_e": 0.82}, "emptiest_Ir_site_before_it_was_emptied": {"height_A": -0.94, "neighbours_A": {"N": [1.99]}, "next_atom_beyond_those_A": 2.65, "Voronoi_volume_A3": 13.6}, "nearest_atom_to_that_site_now_A": 2.0, "Zn_to_that_A": 2.66, "over_the_lowest_form_eV": {"r²SCAN": 0.63}}, {"form": "G", "Zn": {"height_A": -0.91, "neighbours_A": {"N": [2.02]}, "next_atom_beyond_those_A": 2.62, "Voronoi_volume_A3": 15.3, "from_the_nearest_Ir_site_A": 0.08, "Bader_charge_e": 0.8}, "emptiest_Ir_site_before_it_was_emptied": {"height_A": -0.92, "neighbours_A": {"N": [2.01]}, "next_atom_beyond_those_A": 2.6, "Voronoi_volume_A3": 15.1}, "nearest_atom_to_that_site_now_A": 2.02, "Zn_to_that_A": 2.7, "host_atoms_well_off_their_sites": 1, "over_the_lowest_form_eV": {"r²SCAN": 0.63}}], "lowest_form_over_the_lowest_state_of_Zn_here_eV": {"r²SCAN": 0.81, "RPBE": 0.51}, "main_hops": [{"hop": 1, "between_forms": ["G", "D"], "atoms_that_move_A": [["Ir", 2.55], ["Zn", 1.85]], "Zn_at_the_top": {"height_A": -0.9, "neighbours_A": {"N": [2.04]}, "next_atom_beyond_those_A": 2.64, "Voronoi_volume_A3": 15.8, "Bader_charge_e": 0.81}, "top_over_its_two_ends_eV": {"r²SCAN": [0.94, 1.29]}, "top_over_the_lowest_form_eV": {"r²SCAN": 1.57}}, {"hop": 2, "between_forms": ["E", "F"], "atoms_that_move_A": [["Ir", 2.83]], "Ir_at_the_top": {"height_A": -0.7, "neighbours_A": {"N": [1.95]}, "next_atom_beyond_those_A": 2.48, "Voronoi_volume_A3": 15.7, "Bader_charge_e": 0.31}, "top_over_its_two_ends_eV": {"r²SCAN": [1.75, 1.72]}, "top_over_the_lowest_form_eV": {"r²SCAN": 2.35}}], "lowest_route_along_[-101]": {"hops_in_a_repeat": 20, "repeat_A": {"[-101]": 5.44, "[1-21]": 9.42}, "highest_hop": 2, "migration_barrier_eV": {"r²SCAN": 2.35, "PBEsol": 2.37, "RPBE": 2.34}}, "lowest_route_along_[1-21]": {"hops_in_a_repeat": 20, "repeat_A": {"[-101]": 5.44, "[1-21]": 9.42}, "highest_hop": 2, "migration_barrier_eV": {"r²SCAN": 2.35, "PBEsol": 2.37, "RPBE": 2.34}}}, {"defect": "Zn as an interstitial, or on a site beside an interstitial Ir atom", "searched": {"PET-MAD": {"starts": 328, "forms": 170, "paths": 643}, "r²SCAN": {"forms": 17, "paths": 12, "further_tops_looked_at": 17}}, "forms": [{"form": "A", "Zn": {"height_A": -0.96, "neighbours_A": {"N": [2.37, 2.39, 3.05], "Ir": [2.5, 2.54, 2.66, 2.67, 2.72, 2.75, 2.76, 3.06], "Ti": [3.02]}, "next_atom_beyond_those_A": 3.41, "Voronoi_volume_A3": 14.2, "from_the_nearest_Ir_site_A": 2.38, "Bader_charge_e": 0.79}, "over_the_lowest_form_eV": {"r²SCAN": 0.0}}, {"form": "B", "Zn": {"height_A": -0.97, "neighbours_A": {"N": [2.33, 2.56, 2.81], "Ir": [2.55, 2.57, 2.61, 2.66, 2.66, 2.73, 2.91, 2.96]}, "next_atom_beyond_those_A": 3.17, "Voronoi_volume_A3": 14.3, "from_the_nearest_Ir_site_A": 2.45, "Bader_charge_e": 0.79}, "over_the_lowest_form_eV": {"r²SCAN": 0.01}}, {"form": "C", "Zn": {"height_A": -0.96, "neighbours_A": {"N": [2.25, 2.6, 2.87], "Ir": [2.56, 2.58, 2.63, 2.65, 2.65, 2.74, 2.89, 2.99]}, "next_atom_beyond_those_A": 3.14, "Voronoi_volume_A3": 14.3, "from_the_nearest_Ir_site_A": 0.34, "Bader_charge_e": 0.8}, "Ir_atom_farthest_off_a_site": {"height_A": -0.88, "neighbours_A": {"N": [2.13, 2.46], "Zn": [2.56], "Ir": [2.62, 2.68, 2.69, 2.72, 2.74, 2.81]}, "next_atom_beyond_those_A": 2.89, "Voronoi_volume_A3": 14.3, "from_the_nearest_Ir_site_A": 2.23}, "Zn_to_that_A": 2.56, "host_atoms_well_off_their_sites": 1, "over_the_lowest_form_eV": {"r²SCAN": 0.04}}, {"form": "D", "Zn": {"height_A": -0.94, "neighbours_A": {"N": [2.19, 2.61, 3.0], "Ir": [2.49, 2.51, 2.67, 2.69, 2.71, 2.76, 2.78, 3.02], "Ti": [3.0]}, "next_atom_beyond_those_A": 3.38, "Voronoi_volume_A3": 14.1, "from_the_nearest_Ir_site_A": 0.39, "Bader_charge_e": 0.77}, "Ir_atom_farthest_off_a_site": {"height_A": -0.89, "neighbours_A": {"N": [2.2, 2.67, 2.7], "Zn": [2.49], "Ir": [2.64, 2.64, 2.67, 2.69, 2.72, 2.81, 2.86], "Ti": [2.84]}, "next_atom_beyond_those_A": 3.21, "Voronoi_volume_A3": 13.4, "from_the_nearest_Ir_site_A": 2.11}, "Zn_to_that_A": 2.49, "host_atoms_well_off_their_sites": 1, "over_the_lowest_form_eV": {"r²SCAN": 0.6}}, {"form": "E", "Zn": {"height_A": -0.92, "neighbours_A": {"N": [2.07]}, "next_atom_beyond_those_A": 2.6, "Voronoi_volume_A3": 14.1, "from_the_nearest_Ir_site_A": 0.15, "Bader_charge_e": 0.79}, "Ir_atom_farthest_off_a_site": {"height_A": -0.96, "neighbours_A": {"N": [2.31, 2.6, 2.68], "Ir": [2.58, 2.61, 2.65, 2.66, 2.67, 2.88, 2.89], "Zn": [2.6], "Ti": [2.88]}, "next_atom_beyond_those_A": 3.76, "Voronoi_volume_A3": 13.9, "from_the_nearest_Ir_site_A": 2.34}, "Zn_to_that_A": 2.6, "host_atoms_well_off_their_sites": 2, "over_the_lowest_form_eV": {"r²SCAN": 0.83}}, {"form": "F", "Zn": {"height_A": -0.93, "neighbours_A": {"N": [2.07]}, "next_atom_beyond_those_A": 2.6, "Voronoi_volume_A3": 14.2, "from_the_nearest_Ir_site_A": 0.12, "Bader_charge_e": 0.79}, "Ir_atom_farthest_off_a_site": {"height_A": -0.84, "neighbours_A": {"N": [2.18, 2.31]}, "next_atom_beyond_those_A": 2.56, "Voronoi_volume_A3": 14.4, "from_the_nearest_Ir_site_A": 2.35}, "Zn_to_that_A": 2.61, "host_atoms_well_off_their_sites": 2, "over_the_lowest_form_eV": {"r²SCAN": 0.96}}], "lowest_form_over_the_lowest_state_of_Zn_here_eV": {"r²SCAN": 0.0, "PBEsol": 0.0, "RPBE": 0.1}, "main_hops": [{"hop": 1, "between_forms": ["E", "F"], "atoms_that_move_A": [["Zn", 2.58]], "Zn_at_the_top": {"height_A": -0.88, "neighbours_A": {"N": [1.99]}, "next_atom_beyond_those_A": 2.48, "Voronoi_volume_A3": 15.8, "Bader_charge_e": 0.84}, "top_over_its_two_ends_eV": {"r²SCAN": [0.52, 0.39]}, "top_over_the_lowest_form_eV": {"r²SCAN": 1.35}}, {"hop": 2, "between_forms": ["one that isn't listed", "one that isn't listed"], "atoms_that_move_A": [["Ir", 2.48]], "Ir_at_the_top": {"height_A": -0.98, "neighbours_A": {"N": [1.97]}, "next_atom_beyond_those_A": 2.38, "Voronoi_volume_A3": 16.4, "Bader_charge_e": 0.12}, "top_over_the_lowest_form_eV": {"r²SCAN": 1.66}}, {"hop": 3, "between_forms": ["D", "E"], "atoms_that_move_A": [["Ir", 2.13]], "Ir_at_the_top": {"height_A": -0.98, "neighbours_A": {"N": [1.93]}, "next_atom_beyond_those_A": 2.48, "Voronoi_volume_A3": 16.6, "Bader_charge_e": 0.16}, "top_over_its_two_ends_eV": {"r²SCAN": [1.14, 0.91]}, "top_over_the_lowest_form_eV": {"r²SCAN": 1.74}}], "lowest_route_along_[-101]": {"hops_in_a_repeat": 13, "repeat_A": {"[-101]": 5.44, "[1-21]": 9.42}, "highest_hop": 3, "migration_barrier_eV": {"r²SCAN": 1.74, "PBEsol": 1.84, "RPBE": 1.63}}, "lowest_route_along_[1-21]": {"hops_in_a_repeat": 13, "repeat_A": {"[-101]": 5.44, "[1-21]": 9.42}, "highest_hop": 3, "migration_barrier_eV": {"r²SCAN": 1.74, "PBEsol": 1.84, "RPBE": 1.63}}}], "result": {"in the perfect crystal": {"carried_in_r²SCAN_by": "Zn in place of Ir, with one Ir vacancy", "activation_energy_eV": {"r²SCAN": 4.11, "PBEsol": 4.43, "RPBE": 3.88}}, "along [-101]": {"carried_in_r²SCAN_by": "Zn as an interstitial, or on a site beside an interstitial Ir atom", "activation_energy_eV": {"r²SCAN": 1.74, "PBEsol": 1.84, "RPBE": 1.73}}, "along [1-21]": {"carried_in_r²SCAN_by": "Zn as an interstitial, or on a site beside an interstitial Ir atom", "activation_energy_eV": {"r²SCAN": 1.74, "PBEsol": 1.84, "RPBE": 1.73}}, "segregation_energy_eV_negative_if_bound": {"r²SCAN": -0.84, "RPBE": -0.8}, "easiest_top_over_the_lowest_state_in_the_perfect_crystal_eV": {"r²SCAN": 0.9, "RPBE": 0.93}, "easiest_direction_less_the_perfect_crystal_eV": {"r²SCAN": -2.37, "PBEsol": -2.59, "RPBE": -2.15}, "with_the_segregation_energy_counted": {"about": "That difference plus the segregation energy is the change in the activation energy of the flux of Zn, while it's dilute and in equilibrium with the perfect crystal. A strongly bound one soon fills its sites, and then gains less.", "easiest_direction_less_the_perfect_crystal_eV": {"r²SCAN": -3.21, "PBEsol": -3.74, "RPBE": -2.95}, "agreement": "The methods agree on the sign. In r²SCAN, PBEsol and RPBE that flux has a lower activation energy along the interface. They span 0.79 eV, or 21% of the largest."}, "log10_rates": {"about": "The common logarithm of (kT/h) exp(−E/kT), per second, with that activation energy as E. The prefactor is assumed, and entropies and correlation are left out, so it may be off by a few powers of ten.", "at_100_C": {"easiest direction": {"r²SCAN": -10.6, "PBEsol": -12.0, "RPBE": -10.5, "spread": 1.5}, "perfect crystal": {"r²SCAN": -42.6, "PBEsol": -46.9, "RPBE": -39.5, "spread": 7.4}}, "at_400_C": {"easiest direction": {"r²SCAN": 0.1, "PBEsol": -0.6, "RPBE": 0.2, "spread": 0.8}, "perfect crystal": {"r²SCAN": -17.6, "PBEsol": -20.0, "RPBE": -15.9, "spread": 4.1}}}}, "structures": {"of": "Zn as an interstitial, or on a site beside an interstitial Ir atom, at the interface, relaxed in r²SCAN", "cell_A": [[10.8748, 0.0, 0.0], [-5.4374, 9.4178, 0.0], [0.0246, 1.0838, 21.7513]], "interface_at_z_A": 10.88, "symbols": "Ti Ti Ti Ti Ti Ti Ti Ti Ti Ti Ti Ti Ti N N N N N N N N N N N N N Ir Ir Ir Ir Ir Ir Ir Ir Ir Ir Ir Ir Ir Ir Ir Ir N N N N N N N N N N N N N Ti Ti Ti Ti Ti Ti Ti Ti Ti Ti Ti Ti Ti N N N N N N N N N N N N N Ti Ti Ti Ti Ti Ti Ti Ti Ti Ti Ti Ti Ti N N N N N N N N N N N N N Ir Ir Ir Ir Ir Ir Ir Ir Ir Ir Ir Ir Ir Ir Ir Ir Ir Ir Ir Ir Ir Ir Ir Ir Ir Ir Ir Ir Ir Ir Ir Ir Ir Ir Ir Ir Ir Ir Ir Ir Ir Ir Ir Ir Ir Ir Ir Ir Ir Ir Ir Ir Ir Ir Ir Ir Ir Ir Ir Ir Ir Ir Ir Ir Ir Ir Ir Ir Ir Ir Ir Ir Ir Ir Ir Ir Ir Zn", "lowest_form_A": [[-1.74, 6.81, 17.89], [-3.87, 8.96, 17.81], [6.26, 5.95, 17.87], [-0.41, 1.74, 17.83], [4.16, 8.18, 17.8], [3.39, 5.27, 17.8], [8.43, 3.88, 17.87], [7.55, 0.94, 17.8], [1.25, 7.51, 17.8], [0.48, 4.67, 17.81], [5.47, 3.04, 17.79], [-0.9, 9.64, 17.83], [2.5, 2.42, 17.76], [-3.46, 7.29, 18.78], [5.38, 9.48, 18.75], [4.62, 6.47, 18.8], [8.8, 2.2, 18.81], [2.51, 8.69, 18.97], [1.76, 5.81, 18.75], [6.7, 4.22, 18.77], [5.82, 1.37, 18.75], [-0.46, 7.97, 18.8], [-1.16, 5.14, 18.77], [3.79, 3.55, 18.68], [-2.59, 10.16, 18.69], [0.88, 2.96, 18.69], [5.29, 10.16, 20.67], [9.23, 3.09, 20.64], [7.95, 5.56, 20.82], [6.76, 7.88, 20.67], [-2.85, 10.26, 20.67], [1.11, 3.15, 20.68], [-0.32, 5.43, 20.66], [-1.41, 7.91, 20.64], [-0.14, 10.37, 20.66], [3.84, 3.27, 20.67], [2.39, 5.57, 20.67], [1.18, 7.92, 20.71], [2.51, 10.25, 20.71], [6.53, 3.37, 20.66], [5.17, 5.69, 20.64], [3.86, 7.93, 20.71], [8.75, 2.16, 11.78], [6.66, 4.4, 11.82], [5.91, 1.41, 11.76], [4.61, 6.55, 11.77], [3.72, 3.63, 11.69], [2.98, 0.67, 11.87], [2.56, 8.68, 11.77], [1.65, 5.75, 11.86], [0.77, 2.87, 11.81], [5.44, 9.46, 11.75], [-0.37, 7.92, 11.91], [-1.3, 5.08, 11.91], [-3.32, 7.28, 11.9], [-0.89, 3.36, 12.78], [7.9, 5.58, 12.81], [7.1, 2.7, 12.71], [5.84, 7.75, 12.77], [4.97, 4.84, 12.73], [4.24, 1.93, 12.62], [3.78, 9.91, 12.78], [2.92, 7.0, 12.76], [2.06, 4.04, 12.72], [1.27, 1.16, 12.76], [0.9, 9.16, 12.77], [0.0, 6.23, 12.8], [-2.03, 8.43, 12.81], [8.35, 3.86, 14.12], [6.26, 6.04, 14.11], [5.43, 3.12, 14.05], [4.19, 8.21, 14.08], [3.36, 5.31, 14.07], [2.5, 2.42, 14.07], [7.53, 0.96, 14.08], [1.27, 7.48, 14.11], [0.41, 4.58, 14.12], [-0.43, 1.69, 14.08], [-0.82, 9.65, 14.1], [-1.68, 6.76, 14.16], [-3.77, 8.94, 14.12], [-1.26, 5.08, 15.33], [-3.37, 7.26, 15.33], [6.69, 4.33, 15.31], [5.4, 9.44, 15.29], [4.62, 6.54, 15.29], [3.78, 3.62, 15.24], [8.74, 2.15, 15.3], [2.53, 8.68, 15.3], [1.72, 5.8, 15.29], [0.8, 2.9, 15.27], [5.86, 1.41, 15.26], [-0.38, 7.95, 15.33], [-2.5, 10.14, 15.27], [7.94, 5.55, 16.53], [5.83, 7.73, 16.5], [5.02, 4.82, 16.47], [3.76, 9.9, 16.51], [2.93, 7.0, 16.5], [2.11, 4.1, 16.44], [7.11, 2.64, 16.49], [0.84, 9.17, 16.5], [0.02, 6.29, 16.5], [-0.84, 3.38, 16.49], [4.18, 1.92, 16.44], [-2.1, 8.45, 16.48], [1.24, 1.21, 16.45], [-4.26, 8.4, 1.11], [-0.23, 1.31, 1.11], [-1.6, 3.64, 1.15], [-2.9, 6.06, 1.15], [-1.56, 8.41, 1.11], [2.49, 1.34, 1.1], [1.11, 3.66, 1.11], [-0.2, 6.03, 1.11], [1.12, 8.41, 1.14], [5.18, 1.37, 1.11], [3.82, 3.71, 1.11], [2.49, 6.03, 1.14], [3.87, 8.4, 1.13], [7.89, 1.32, 1.1], [6.52, 3.72, 1.15], [5.22, 6.08, 1.11], [-2.95, 7.61, 3.35], [1.13, 0.56, 3.33], [-0.24, 2.9, 3.33], [-1.59, 5.25, 3.36], [-0.22, 7.62, 3.35], [3.84, 0.56, 3.34], [2.48, 2.91, 3.34], [1.14, 5.26, 3.33], [2.5, 7.62, 3.32], [6.57, 0.55, 3.32], [5.21, 2.9, 3.35], [3.86, 5.27, 3.34], [5.22, 7.62, 3.32], [9.28, 0.55, 3.33], [7.92, 2.9, 3.34], [6.58, 5.26, 3.33], [-1.58, 6.83, 5.55], [-2.96, 9.19, 5.56], [1.13, 2.12, 5.57], [-0.21, 4.48, 5.56], [1.13, 6.84, 5.55], [-0.24, 9.19, 5.56], [3.84, 2.12, 5.54], [2.5, 4.49, 5.55], [3.86, 6.83, 5.56], [2.49, 9.19, 5.56], [6.56, 2.12, 5.56], [5.22, 4.47, 5.56], [6.58, 6.82, 5.55], [5.2, 9.19, 5.56], [9.28, 2.12, 5.56], [7.94, 4.47, 5.57], [-0.2, 6.07, 7.77], [-1.63, 8.4, 7.78], [2.45, 1.36, 7.81], [1.18, 3.74, 7.78], [2.52, 6.09, 7.75], [1.11, 8.44, 7.77], [5.16, 1.35, 7.78], [3.87, 3.67, 7.73], [5.24, 5.99, 7.75], [3.86, 8.41, 7.77], [7.91, 1.32, 7.78], [6.58, 3.64, 7.79], [-2.92, 6.01, 7.77], [-4.35, 8.38, 7.78], [-0.26, 1.34, 7.77], [-1.56, 3.67, 7.78], [1.23, 5.41, 9.93], [-0.27, 7.7, 9.94], [3.62, 0.55, 9.97], [2.66, 3.04, 9.96], [2.5, 7.89, 9.94], [6.39, 0.71, 9.93], [6.7, 5.07, 9.93], [5.15, 7.43, 9.96], [-4.58, 9.86, 9.96], [8.14, 2.72, 9.95], [-1.5, 5.23, 9.94], [-3.03, 7.53, 9.94], [-0.04, 2.94, 9.95], [3.94, 5.19, 9.92]], "top_of_the_easiest_route_A": [[-1.74, 6.81, 17.89], [-3.87, 8.96, 17.81], [6.26, 5.95, 17.87], [-0.41, 1.74, 17.83], [4.16, 8.18, 17.8], [3.39, 5.27, 17.8], [8.43, 3.88, 17.87], [7.55, 0.94, 17.8], [1.25, 7.51, 17.8], [0.48, 4.67, 17.81], [5.47, 3.04, 17.79], [-0.9, 9.64, 17.83], [2.5, 2.42, 17.76], [-3.46, 7.29, 18.78], [5.38, 9.48, 18.75], [4.62, 6.47, 18.8], [8.8, 2.2, 18.81], [2.51, 8.69, 18.97], [1.76, 5.81, 18.75], [6.7, 4.22, 18.77], [5.82, 1.37, 18.75], [-0.46, 7.97, 18.8], [-1.16, 5.14, 18.77], [3.79, 3.55, 18.68], [-2.59, 10.16, 18.69], [0.88, 2.96, 18.69], [5.29, 10.16, 20.67], [9.23, 3.09, 20.64], [7.95, 5.56, 20.82], [6.76, 7.88, 20.67], [-2.85, 10.26, 20.67], [1.11, 3.15, 20.68], [-0.32, 5.43, 20.66], [-1.41, 7.91, 20.64], [-0.14, 10.37, 20.66], [3.84, 3.27, 20.67], [2.39, 5.57, 20.67], [1.18, 7.92, 20.71], [2.51, 10.25, 20.71], [6.53, 3.37, 20.66], [5.17, 5.69, 20.64], [3.86, 7.93, 20.71], [8.72, 2.2, 11.82], [6.63, 4.41, 11.8], [5.89, 1.42, 11.78], [4.57, 6.57, 11.81], [3.69, 3.6, 11.68], [2.95, 0.67, 11.85], [2.53, 8.7, 11.87], [1.64, 5.78, 11.87], [0.73, 2.87, 11.82], [5.41, 9.44, 11.71], [-0.39, 7.93, 11.9], [-1.32, 5.09, 11.92], [-3.37, 7.28, 11.87], [-0.9, 3.38, 12.8], [7.87, 5.6, 12.8], [7.07, 2.71, 12.73], [5.82, 7.76, 12.79], [4.92, 4.82, 12.64], [4.2, 1.92, 12.63], [3.76, 9.9, 12.8], [2.9, 7.0, 12.81], [2.03, 4.05, 12.68], [1.25, 1.17, 12.76], [0.87, 9.17, 12.79], [-0.02, 6.24, 12.8], [-2.06, 8.42, 12.8], [8.33, 3.87, 14.12], [6.25, 6.04, 14.11], [5.41, 3.14, 14.05], [4.18, 8.22, 14.1], [3.34, 5.3, 14.08], [2.48, 2.42, 14.06], [7.51, 0.97, 14.1], [1.25, 7.48, 14.13], [0.4, 4.59, 14.12], [-0.44, 1.7, 14.1], [-0.84, 9.66, 14.1], [-1.7, 6.76, 14.15], [-3.79, 8.94, 14.1], [-1.29, 5.09, 15.33], [-3.38, 7.27, 15.32], [6.67, 4.35, 15.29], [5.39, 9.45, 15.3], [4.61, 6.54, 15.3], [3.76, 3.63, 15.22], [8.73, 2.17, 15.31], [2.52, 8.68, 15.31], [1.7, 5.8, 15.3], [0.79, 2.91, 15.27], [5.84, 1.41, 15.28], [-0.41, 7.95, 15.33], [-2.53, 10.14, 15.26], [7.93, 5.55, 16.53], [5.83, 7.73, 16.5], [5.01, 4.82, 16.46], [3.75, 9.9, 16.51], [2.92, 7.0, 16.51], [2.1, 4.11, 16.44], [7.1, 2.64, 16.48], [0.83, 9.17, 16.5], [0.0, 6.29, 16.5], [-0.85, 3.39, 16.49], [4.17, 1.92, 16.43], [-2.11, 8.45, 16.49], [1.24, 1.22, 16.45], [-4.25, 8.4, 1.11], [-0.22, 1.31, 1.11], [-1.59, 3.64, 1.15], [-2.88, 6.06, 1.15], [-1.55, 8.41, 1.11], [2.5, 1.33, 1.1], [1.12, 3.66, 1.11], [-0.19, 6.02, 1.11], [1.13, 8.41, 1.14], [5.2, 1.36, 1.1], [3.83, 3.7, 1.11], [2.49, 6.03, 1.13], [3.87, 8.39, 1.13], [7.9, 1.32, 1.11], [6.54, 3.71, 1.14], [5.23, 6.08, 1.1], [-2.93, 7.61, 3.33], [1.13, 0.56, 3.34], [-0.22, 2.9, 3.34], [-1.57, 5.25, 3.36], [-0.2, 7.62, 3.34], [3.85, 0.56, 3.36], [2.5, 2.91, 3.33], [1.15, 5.26, 3.33], [2.51, 7.61, 3.33], [6.58, 0.55, 3.32], [5.22, 2.9, 3.33], [3.88, 5.26, 3.31], [5.24, 7.61, 3.32], [9.3, 0.54, 3.32], [7.94, 2.89, 3.34], [6.6, 5.25, 3.32], [-1.56, 6.83, 5.55], [-2.94, 9.18, 5.55], [1.15, 2.12, 5.57], [-0.19, 4.47, 5.56], [1.16, 6.83, 5.56], [-0.23, 9.19, 5.54], [3.86, 2.12, 5.55], [2.52, 4.49, 5.54], [3.88, 6.82, 5.54], [2.5, 9.18, 5.57], [6.58, 2.11, 5.56], [5.24, 4.46, 5.53], [6.6, 6.82, 5.53], [5.21, 9.18, 5.55], [9.31, 2.1, 5.57], [7.97, 4.46, 5.56], [-0.17, 6.07, 7.78], [-1.6, 8.41, 7.77], [2.48, 1.37, 7.81], [1.23, 3.74, 7.78], [2.6, 6.05, 7.76], [1.11, 8.42, 7.75], [5.19, 1.35, 7.78], [3.92, 3.67, 7.74], [5.32, 5.97, 7.7], [3.89, 8.32, 7.79], [7.92, 1.29, 7.79], [6.62, 3.64, 7.77], [-2.9, 6.02, 7.77], [-4.29, 8.38, 7.74], [-0.21, 1.31, 7.79], [-1.51, 3.68, 7.76], [1.25, 5.39, 9.94], [-0.34, 7.69, 9.92], [3.66, 0.57, 9.97], [2.78, 3.13, 9.93], [3.83, 9.88, 9.9], [6.4, 0.78, 9.96], [6.68, 5.09, 9.92], [4.34, 6.59, 9.89], [-4.48, 9.79, 9.95], [8.14, 2.8, 9.95], [-1.48, 5.22, 9.94], [-3.05, 7.54, 9.92], [0.03, 2.93, 9.94], [2.2, 7.87, 10.03]]}, "run_times": ["search for forms and paths on the learned potential PET-MAD, 25 runs (107 to 185 atoms): 2 to 2,478 s each on 8 vCPUs (AMD EPYC, AMD EPYC 9755, Intel Xeon).", "search for forms and paths on the learned potential PET-MAD, 3 runs (183 to 185 atoms): 41 to 11,312 s each on 16 vCPUs (AMD EPYC, Intel Xeon 6975P-C).", "force constants on the learned potential PET-MAD, from which DFT's optimiser starts, 26 runs (183 to 185 atoms): 56 to 485 s each on 8 vCPUs (AMD EPYC, AMD EPYC 9755, Intel Xeon).", "r²SCAN relaxations of forms, paths and saddles in the DFT code, 34 runs (183 to 185 atoms): 14 to 236 s each on one H100.", "r²SCAN single point, with a search for lower electronic states, in the DFT code, 27 runs (107 to 185 atoms): 41 to 66 s each on one H100.", "PBEsol stresses of the perfect crystal, for its lattice, in the DFT code (1 atoms): 5 s on 16 vCPUs (AMD EPYC).", "PBEsol single point, with a search for lower electronic states, in the DFT code, 12 runs (107 to 185 atoms): 22 to 38 s each on one H100.", "RPBE stresses of the perfect crystal, for its lattice, in the DFT code (1 atoms): 5 s on 16 vCPUs (AMD EPYC).", "RPBE single point, with a search for lower electronic states, in the DFT code, 12 runs (107 to 185 atoms): 25 to 45 s each on one H100.", "r²SCAN single point, with a search for lower electronic states, in the DFT code, 2 runs (108 to 184 atoms): 49 to 69 s each on one H200.", "PBEsol single point, with a search for lower electronic states, in the DFT code, 2 runs (108 to 184 atoms): 20 to 37 s each on one H200.", "RPBE single point, with a search for lower electronic states, in the DFT code, 2 runs (108 to 184 atoms): 27 to 37 s each on one H200.", "r²SCAN relaxations of forms, paths and saddles in the DFT code, 6 runs (107 to 108 atoms): 356 to 1,026 s each on 8 vCPUs (AMD EPYC 9755, Intel Xeon)."]}